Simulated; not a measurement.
{"formula": "Ba2ZrMoO6", "space_group": "I4/mmm", "property": "a calculation that gave no result", "of": {"calculation": "spin-polarised G₀W₀", "settings": {"start": "HSE06"}}, "method": {"name": "spin-polarised G₀W₀, for the crystal as relaxed in r²SCAN+U (U = 2.7 eV on Mo)", "program": "VASP 6.6.1"}, "notes": ["The remaining notes are on the crystal's structure and ground state.", "The gap in r²SCAN+U may be too narrow, but a U on Mo or W can also open a gap in a crystal that is really a metal.", "r²SCAN+U can choose the wrong magnetic order, or give one to a crystal that really has none.", "With a U, an order of the d orbitals can distort a crystal far more than it really does."], "caution": "The crystal's structure or ground state is in some doubt; see the notes after the results.", "structure": {"cell": {"a": 5.826, "c": 8.394}, "sites": [["Ba", "4d", 0, 0.5, 0.25], ["Zr", "2a", 0, 0, 0], ["Mo", "2b", 0, 0, 0.5], ["O", "4e", 0, 0, 0.2487], ["O", "8h", 0.2553, 0.2553, 0]], "relaxed_in": "r²SCAN+U (U = 2.7 eV on Mo)", "starting_structure": "a calculated one from the Alexandria database"}, "ground_state": {"method": "r²SCAN+U", "program": "our DFT code", "energy_above_hull_meV_per_atom": 2, "magnetic_order": "antiferromagnetic"}, "notes_on_the_results": {"notes": ["In so large a cell the basis's effect is found with parallel spins, and with those r²SCAN+U left no gap.", "The remaining notes are on the crystal's structure and ground state.", "The crystal's relaxation began in space group Fm-3m with 10 atoms in the primitive cell, and didn't keep that symmetry.", "Against the structure on which the magnetic orders were first compared, the lowest one's relaxation strains the crystal by up to 1.4%."]}, "run_times": {"this_calculation": ["VASP, ground state for G₀W₀, unfinished (10 atoms, 4 k-points): 62 s on 16 vCPUs (AMD EPYC)."]}}